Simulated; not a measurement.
{"formula": "K2B4O7", "space_group": "P-1", "property": "relaxed structure and ground state", "method": {"name": "revPBE", "program": "dft", "in_general": "The crystal is relaxed with density functional theory in a plane-wave PAW code, using revPBE, a GGA functional, with spin. DFT starts from a learned potential's guess (PET-MAD or PET-OMat) where that lies near the starting structure, and from the starting structure too where the guess goes far. A few collinear magnetic orders are tried wherever a moment survives, and the relaxation keeps the starting symmetry unless such an order lowers it. All this is at 0 K, for perfectly ordered crystals, without zero-point energy, spin–orbit coupling, a Hubbard U or long-range dispersion forces."}, "values": {"volume_Å3_per_atom": 13.02, "density_g_per_cm3": 2.29, "formation_energy_eV_per_atom": -2.268, "band_gap_eV": 4.88, "least_direct_gap_eV": 4.92, "magnetic_order": "none"}, "structure": {"cell": {"a": 6.651, "b": 9.973, "c": 10.665, "alpha": 89.01, "beta": 77.3, "gamma": 78.96}, "sites": [["K", "2i", 0.1509, 0.1215, 0.0376], ["K", "2i", 0.1644, 0.5171, 0.1242], ["K", "2i", 0.2662, 0.9924, 0.4085], ["K", "2i", 0.2801, 0.6236, 0.5], ["B", "2i", 0.0549, 0.1567, 0.7315], ["B", "2i", 0.1853, 0.2917, 0.5437], ["B", "2i", 0.2992, 0.9104, 0.7348], ["B", "2i", 0.3178, 0.3124, 0.7463], ["B", "2i", 0.3597, 0.8002, 0.1566], ["B", "2i", 0.369, 0.5559, 0.8059], ["B", "2i", 0.4011, 0.2932, 0.3143], ["B", "2i", 0.4284, 0.7696, 0.9047], ["O", "2i", 0.0264, 0.2259, 0.607], ["O", "2i", 0.1487, 0.8621, 0.185], ["O", "2i", 0.1592, 0.2338, 0.803], ["O", "2i", 0.1779, 0.0159, 0.684], ["O", "2i", 0.2006, 0.3089, 0.4123], ["O", "2i", 0.2687, 0.4456, 0.8218], ["O", "2i", 0.2861, 0.8938, 0.8653], ["O", "2i", 0.315, 0.342, 0.6071], ["O", "2i", 0.3174, 0.6496, 0.9082], ["O", "2i", 0.3688, 0.2576, 0.1894], ["O", "2i", 0.4393, 0.8186, 0.6438], ["O", "2i", 0.459, 0.7596, 0.2565], ["O", "2i", 0.4848, 0.4259, 0.3053], ["O", "2i", 0.4733, 0.7895, 0.0311]], "relaxed_in": "revPBE", "starting_structure": "a measured one from the Crystallography Open Database", "before_relaxation": {"space_group": "P-1", "cell": {"a": 6.484, "b": 9.604, "c": 10.413, "alpha": 89.28, "beta": 77.25, "gamma": 78.75}, "sites": [["K", "2i", 0.1306, 0.1249, 0.0414], ["K", "2i", 0.1639, 0.52, 0.1255], ["K", "2i", 0.2508, 0.9988, 0.4071], ["K", "2i", 0.2876, 0.6257, 0.5026], ["B", "2i", 0.0498, 0.1547, 0.7321], ["B", "2i", 0.1685, 0.3, 0.5461], ["B", "2i", 0.3088, 0.9112, 0.7296], ["B", "2i", 0.3134, 0.3137, 0.7492], ["B", "2i", 0.3668, 0.8075, 0.1562], ["B", "2i", 0.3747, 0.5566, 0.8119], ["B", "2i", 0.3839, 0.2978, 0.3157], ["B", "2i", 0.4431, 0.7772, 0.9055], ["O", "2i", 0.0119, 0.23, 0.6102], ["O", "2i", 0.1519, 0.8687, 0.181], ["O", "2i", 0.1553, 0.2313, 0.8057], ["O", "2i", 0.1762, 0.0121, 0.6775], ["O", "2i", 0.1803, 0.3206, 0.4147], ["O", "2i", 0.2669, 0.4467, 0.8306], ["O", "2i", 0.2982, 0.9015, 0.8621], ["O", "2i", 0.3034, 0.3501, 0.6101], ["O", "2i", 0.329, 0.6545, 0.9134], ["O", "2i", 0.351, 0.2554, 0.1907], ["O", "2i", 0.4554, 0.8167, 0.639], ["O", "2i", 0.4593, 0.7619, 0.2593], ["O", "2i", 0.4749, 0.431, 0.3019], ["O", "2i", 0.4884, 0.8023, 0.0314]]}}, "measured": ["Measured at an unlisted temperature: a = 6.484 Å, b = 9.604 Å, c = 10.413 Å, α = 89.28°, β = 77.25° and γ = 78.75° (Krogh-Moe, Acta Crystallographica B 28, 3089, 1972; COD 2107366). The relaxed volume is 9.2% larger. In the measured cell, the relaxed fractional coordinates put every atom within 0.18 Å of its measured place."], "notes_on_the_results": {"notes": ["Relaxed K₂B₄O₇: space group P-1, 52 atoms in the primitive cell, 13.02 Å³ per atom, 2.29 g/cm³", "Neighbours: K1 has 8 O (6 at 2.72 to 3.00 and 2 at 3.40 to 3.43 Å) [1 more O at 3.58 Å]. K2 has 8 O at 2.73 to 3.49 Å [4 more O at 3.67 to 3.72 Å]. K3 has 11 O at 2.78 to 3.60 Å [2 more O at 3.89 to 4.00 Å]. K4 has 8 O at 2.74 to 3.07 Å [1 more O at 3.46 Å]. B1, B4, B7 and B8 have 4 O at 1.45 to 1.52 Å. B2, B3, B5 and B6 have 3 O at 1.37 to 1.40 Å. O1 and O9 have 2 B at 1.39 to 1.52 Å (117 to 121° apart) and 3 K (1 at 2.73 to 2.74 and 2 at 3.12 to 3.47 Å). O2, O3, O7, O8 and O12 have 2 B at 1.37 to 1.52 Å (117 to 140° apart) and 2 K at 2.72 to 3.05 Å. O4 and O6 have 2 B at 1.38 to 1.52 Å (130 to 135° apart) and 2 K (1 at 2.76 to 2.87 and 1 at 3.21 to 3.33 Å). O5 has 2 B at 1.39 and 1.49 Å (125° apart) and 2 K at 3.07 and 3.10 Å. O10 has 2 B at 1.45 and 1.47 Å (110° apart) and 3 K (1 at 2.83, 1 at 2.90 and 1 at 3.56 Å). O11 and O13 have 2 B at 1.39 to 1.52 Å (117 to 120° apart) and 3 K at 2.81 to 3.31 Å. O14 has 2 B at 1.38 and 1.47 Å (136° apart) and 1 K at 2.76 Å. The shortest K–B distance is 3.18 Å and K–K 3.45 Å.", "Formation energy: −2.268 eV per atom, from bcc K (space group Im-3m), α-rhombohedral B (space group R-3m) and O₂ molecules.", "Magnetism: no moments survive from a start with parallel spins.", "Band gap (revPBE): 4.88 eV, indirect, from the zone-boundary point k = (0.5, 0.5, 0.5) to Γ. The least direct gap is 4.92 eV, at Γ. Here k is in the reciprocal axes of the conventional cell."]}, "run_times": {"this_calculation": ["The learned potential PET-MAD, first guess at the structure, which DFT may not use (52 atoms): 28 s on 4 vCPUs (Intel Xeon).", "revPBE single point, 2 runs (52 atoms): 17 s (72 k-points) and 24 s (18 k-points, spin-polarised) on 16 vCPUs.", "revPBE relaxation (52 atoms, 18 k-points, 9 steps): 26 s on 16 vCPUs (Intel Xeon).", "revPBE single point with band energies, 2 runs (52 atoms, 18 k-points): 44 s (bands at 95 k-points) and 45 s (bands at 22 k-points) on 16 vCPUs (Intel Xeon).", "Together these used 43 vCPU-minutes."]}}